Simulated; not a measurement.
{"formula": "Ba2CaCr2O6", "space_group": "I4/mmm", "property": "electronic permittivity and Born charges", "method": {"name": "HSE06 perturbation theory, with the ions held, on the structure from r²SCAN+U (U = 1 eV on Cr), in its magnetic order", "program": "dft", "known_error": "In our tests of HSE06 on 15 magnetic insulators, beside four in which it gave no value or didn't finish, the electronic permittivity was typically 6% from the measured one, and no crystal's mean error was much over 10%, except in two compounds of Eu, whose values were 20 and 51% too high."}, "notes": ["The indices and the reflectance, at normal incidence, hold well below the gap and above the vibrations, and the polarisability is by Clausius and Mossotti's relation. A single permittivity is a mean over directions, and the single index and the reflectance follow from the mean electronic permittivity. The principal indices are listed lowest first, and the birefringence is their spread.", "Tensors have x along a and y in the plane of a and b, and a Born tensor is that of the atom at its site's listed position, with a row for each direction of the field. An element's sites are numbered in the structure's order.", "The structure's stability wasn't tested in HSE06.", "The remaining notes are on the crystal's structure and ground state.", "In our tests on oxides, the gap in r²SCAN with a U missed measured ones by 0.5 eV on average, and was about as often too wide as too narrow.", "r²SCAN+U can choose the wrong magnetic order, or give one to a crystal that really has none."], "caution": "Some of these results are doubtful; see the notes after them.", "structure": {"cell": {"a": 3.926, "c": 20.15}, "sites": [["Ba", "4e", 0, 0, 0.1776], ["Ca", "2a", 0, 0, 0], ["Cr", "4e", 0, 0, 0.4081], ["O", "4e", 0, 0, 0.3141], ["O", "8g", 0, 0.5, 0.0758]], "relaxed_in": "r²SCAN+U (U = 1 eV on Cr)", "starting_structure": "a calculated one from the Open Quantum Materials Database"}, "values": {"electronic_permittivity": 4.36, "refractive_index": 2.09, "principal_refractive_indices": [1.963, 2.148, 2.148], "birefringence": 0.185, "reflectance_below_the_gap": 0.124, "electronic_polarisability_Å3_per_formula_unit": 19.6, "electronic_permittivity_tensor": [[4.61, 0, 0], [0, 4.61, 0], [0, 0, 3.85]], "born_charges_e": [{"site": "Ba", "mean": 2.68, "tensor": [[2.71, 0, 0], [0, 2.71, 0], [0, 0, 2.61]]}, {"site": "Ca", "mean": 2.53, "tensor": [[2.28, 0, 0], [0, 2.28, 0], [0, 0, 3.05]]}, {"site": "Cr", "mean": 3.36, "tensor": [[4.25, 0, 0], [0, 4.25, 0], [0, 0, 1.57]]}, {"site": "O1", "mean": -2.31, "tensor": [[-2.23, 0, 0], [0, -2.23, 0], [0, 0, -2.48]]}, {"site": "O2", "mean": -2.5, "tensor": [[-4.03, 0, 0], [0, -1.85, 0], [0, 0, -1.61]]}]}, "ground_state": {"method": "r²SCAN+U", "program": "dft", "energy_above_hull_meV_per_atom": 39, "magnetic_order": "antiferromagnetic"}, "notes_on_the_results": {"notes": ["Where the gap without exact exchange is narrow or closed, as it is here, HSE06's electronic permittivity can be far off."]}, "run_times": {"this_property": ["HSE06 single point (11 atoms, 64 k-points, spin-polarised): 22 s on 16 vCPUs (Intel Xeon).", "HSE06 DFPT permittivity and Born charges with their ground state (11 atoms, 64 k-points, spin-polarised): 9.3 min on 32 vCPUs (Intel Xeon).", "Together these used 5.1 vCPU-hours."]}}